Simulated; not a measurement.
{"formula": "RbLiSO4", "space_group": "P2_1/c", "property": "orbital make-up of the electronic states", "method": {"name": "r²SCAN, with Löwdin's projections of the states", "program": "our DFT code", "known_error": "In our tests on 61 crystals, our DFT code and VASP agreed within 0.05 eV on a centre and 1 point on a share nine times in ten, but another choice of orbitals often changes a share by 10 to 60% of itself, and typically moves a centre by 0.1 eV, or by 0.3 for an early metal's d and 0.7 for a metal's p."}, "notes": ["Our DFT code projects the states on free atoms' orbitals, made orthogonal by Löwdin's method, and our own script averages over energy, so counts and shares are approximate.", "A shell's centre is the mean energy of the middle 80% of its filled states, over all its element's atoms, and its marks are the means around their 10% and 90% points. Its count includes its share of the bonds, so a formally empty shell has one too.", "What a shell has below the lowest energy that is counted, as in the 2s bands of N, O and F, is left out, so its count can be short.", "Energies are from the valence-band top, and states are counted down to −12 eV, or −17 for Rb 4p. A shell may have gaps between its marks, so its centre is a mean and needn't be a level. Weight in a distant band can pull a mark far out, and the centre too.", "The shares of the highest filled and the lowest empty state are means over any states that are degenerate with them. Those within 0.3 eV can differ, since a flatter band nearby can outweigh that state.", "These states are calculated without spin–orbit coupling, which would split Rb 4p.", "The remaining notes are on the crystal's structure and ground state.", "The gap in r²SCAN is typically 20 to 30% too narrow, by our tests."], "caution": "Some of these results are doubtful; see the notes after them.", "structure": {"cell": {"a": 9.087, "b": 5.285, "c": 17.506, "beta": 90.08}, "sites": [["Rb", "4e", 0.2303, 0.248, 0.2514], ["Rb", "4e", 0.2694, 0.2383, 0.0013], ["Li", "4e", 0.0867, 0.7439, 0.9085], ["Li", "4e", 0.413, 0.746, 0.6586], ["S", "4e", 0.0799, 0.7456, 0.6015], ["S", "4e", 0.4197, 0.7443, 0.8515], ["O", "4e", 0.044, 0.0816, 0.8741], ["O", "4e", 0.0568, 0.0049, 0.6317], ["O", "4e", 0.0869, 0.7463, 0.0173], ["O", "4e", 0.2192, 0.64, 0.6315], ["O", "4e", 0.2818, 0.6391, 0.8832], ["O", "4e", 0.4098, 0.7484, 0.7674], ["O", "4e", 0.4429, 0.0055, 0.8803], ["O", "4e", 0.4548, 0.0832, 0.6243]], "relaxed_in": "r²SCAN", "starting_structure": "a calculated one from the Materials Project"}, "values": {"filled_shells": {"Rb 4p": {"electrons_per_atom": 6.0, "centre_eV": -8.34, "lower_mark_eV": -8.7, "upper_mark_eV": -7.9}, "S 3p": {"electrons_per_atom": 1.2, "centre_eV": -5.79, "lower_mark_eV": -6.0, "upper_mark_eV": -4.1}, "O 2p": {"electrons_per_atom": 5.0, "centre_eV": -2.46, "lower_mark_eV": -6.3, "upper_mark_eV": -0.2}}, "shares_within_0.3_eV_of_the_valence_band_top_percent": {"O 2p": 99, "the rest": 1}, "shares_within_0.3_eV_of_the_conduction_band_bottom_percent": {"O 2p": 2, "the rest": 98}, "shares_of_the_highest_filled_state_percent": {"O 2p": 99, "the rest": 1}, "shares_of_the_lowest_empty_state_percent": {"O 2p": 1, "the rest": 99}}, "ground_state": {"method": "r²SCAN", "program": "our DFT code", "energy_above_hull_meV_per_atom": 0, "magnetic_order": "none"}, "notes_on_the_results": {"notes": ["The highest energy at which Rb 4p holds most of the states is −7.87 eV, and the next band begins 1.75 eV above that.", "The rest of the states lies in shells that aren't named, such as most elements' outer s, or in no orbital, as between the atoms. At the conduction-band bottom it is so large that the named shells are a poor description. Most metals' empty p shells aren't projected on, so their neighbours' counts and shares take in part of that weight."]}, "run_times": {"this_property": ["Our DFT code, r²SCAN single point with density of states (56 atoms, 45 k-points, 264-point k-mesh for the density of states): 2.3 min on 16 vCPUs (AMD EPYC)."]}}